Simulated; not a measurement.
{"formula": "ZnAu2SiTe4", "space_group": "I-42m", "property": "electric field gradients and quadrupole couplings", "method": {"name": "r²SCAN+rVV10", "program": "dft", "known_error": "These runs use's own PAW data, which differ from the ground state's."}, "notes": ["The gradients are for atoms at rest. Vzz is the tensor's principal value of largest size. A coupling is the size of eQVzz/h, for the isotope's tabulated quadrupole moment Q (Stone, IAEA, INDC(NDS)-0833, 2021).", "Spin–orbit coupling is left out, which can move the gradients at and beside Au and Te. In our tests it moved some heavy elements' by next to nothing, and Bi's in Bi₂Se₃ by over half."], "caution": "Some of these results are doubtful; see the notes after them.", "structure": {"cell": {"a": 6.099, "c": 12.438}, "sites": [["Au", "4d", 0, 0.5, 0.25], ["Zn", "2a", 0, 0, 0], ["Si", "2b", 0, 0, 0.5], ["Te", "8i", 0.2416, 0.2416, 0.3803]], "relaxed_in": "r²SCAN+rVV10", "starting_structure": "a guess, made by putting other elements into a known structure and scaling its cell"}, "values": {"sites": {"Au": {"Vzz_1e21_V_per_m2": -4.83, "asymmetry": 0.0, "Vzz_axis": "along c", "isotope": "197Au", "quadrupole_coupling_size_MHz": 63.9, "highest_NQR_line_MHz": 32.0}, "Zn": {"Vzz_1e21_V_per_m2": 2.62, "asymmetry": 0.0, "isotope": "67Zn", "quadrupole_coupling_size_MHz": 7.73, "highest_NQR_line_MHz": 2.32}, "Si": {"Vzz_1e21_V_per_m2": 0.51, "asymmetry": 0.0}, "Te": {"Vzz_1e21_V_per_m2": 36.5, "asymmetry": 0.29}}}, "ground_state": {"method": "r²SCAN+rVV10", "program": "dft", "energy_above_hull_meV_per_atom": 103, "magnetic_order": "none"}, "notes_on_the_results": {"notes": ["By Löwdin's projections in the DFT code, Au's d orbitals hold 9.80 electrons, and dxy + dx²−y² − (dxz + dyz)/2 − dz² is 0.00, with z along the axis of Vzz. These counts move charge from anions to cations, so they compare only between sites with like neighbours, and to about 0.03 electron. A positive imbalance makes Vzz more positive, but uneven p orbitals, which aren't counted, often outweigh it.", "The gradient at Au is less sure than the known error says. Those of linear gold(I) were 11 to 38% too small, and those of square-planar gold(III) up to 1.9 mm/s off, most of all where the measured one is near zero.", "At Zn, Si and Te, a coarser mesh of k-points may change the gradient by up to a quarter, or by 0.04 × 10²¹ V/m² where it is small.", "The remaining notes are on the crystal's structure and ground state.", "The ground state's bands, in r²SCAN+rVV10, touch or overlap only slightly, and that functional can close a real gap."]}, "run_times": {"this_property": ["r²SCAN+rVV10 single point with electric field gradients (8 atoms, 2,025 k-points): 57 s on 4 vCPUs (Intel Xeon).", "r²SCAN+rVV10 single point with electric field gradients on a coarser k-mesh as a check (8 atoms, 864 k-points): 97 s on 4 vCPUs (Intel Xeon).", "r²SCAN+rVV10 single point (8 atoms, 392 k-points): 44 s on 4 vCPUs (AMD EPYC).", "Together these used 13 vCPU-minutes."]}}